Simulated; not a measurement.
{"formula": "LaLuO3", "space_group": "Pnma", "property": "point defect", "of": {"defect": "O vacancy", "site": ["O", "4c", 0.4498, 0.25, 0.62]}, "method": {"name": "HSE06 supercell at one k-point, with the atoms held where r²SCAN left them after a search in PBEsol, and corrected for its size", "program": "VASP 6.6.1, with our DFT code for the band gap and the permittivities, and pydefect 0.10.1 for the correction", "known_error": "Seven anion vacancies' levels were 0.5 eV from measured ones on average."}, "notes": ["Each charge's spin was chosen at a k-point that splits degenerate levels, and in PBEsol unless another came close there, so a higher one may be the true one.", "The remaining notes are on the crystal's structure and ground state.", "The gap in r²SCAN is typically 20 to 30% too narrow, by our tests."], "caution": "Some of these results are doubtful; see the notes after them.", "structure": {"cell": {"a": 6.009, "b": 8.373, "c": 5.818}, "sites": [["La", "4c", 0.0491, 0.25, 0.4856], ["Lu", "4a", 0, 0, 0], ["O", "4c", 0.4498, 0.25, 0.62], ["O", "8d", 0.1963, 0.5637, 0.6947]], "relaxed_in": "r²SCAN", "starting_structure": "a calculated one from the Materials Project"}, "values": {"host_band_gap_eV": 6.36, "stable_charges": [2, 1, 0, -2], "further_charges_may_be_stable": true, "transition_levels": [{"charges": "+2/+1", "above_valence_band_eV": 3.06, "below_conduction_band_eV": 3.31}, {"charges": "+1/0", "above_valence_band_eV": 4.09, "below_conduction_band_eV": 2.27}, {"charges": "0/-2", "above_valence_band_eV": 5.56, "below_conduction_band_eV": 0.8}]}, "ground_state": {"method": "r²SCAN", "program": "our DFT code", "energy_above_hull_meV_per_atom": 0, "magnetic_order": "none"}, "notes_on_the_results": {"notes": ["Charges from +2 to −4 were calculated, in a supercell of 80 atoms whose images lie 11.6 Å apart. There, at one mean-value k-point, away from Γ, VASP relaxed 18 defect structures with PBEsol, and then, with r²SCAN, the best at each charge that the defect held. A relaxation stops, often at its first step in the second functional, once it is predicted to gain under 4 meV more in the first or 8 meV in the second, and that gain is counted. One that runs out of steps may have up to 50 meV left. The size correction (after Kumagai and Oba) uses a static permittivity of 27 to 39 by axis. Of two sites it is on the one that is lowest at a charge of +2, by 0.08 eV in PBEsol. Its other charges were started only there, and on another site its levels may differ.", "VASP then ran HSE06 on seven of the defect's structures and on the perfect cell, with the atoms held. Those are the states that were stable in r²SCAN or might become so, and the hybrid hasn't tested any other charge. The valence-band top is the perfect cell's highest level, moved by r²SCAN's step from its k-point to the true top, and the gap of 6.4 eV is HSE06's by our DFT code.", "The study in r²SCAN has these doubts. A charge more negative than −2 would be unusual for this defect, and isn't counted. Whether a charge more negative than −2 is stable isn't known, since that turns on an energy that this method can't give. The hybrid ran only on its structures, so a level beside a charge of −3 isn't settled here either.", "As the Fermi level rises through the gap, the defect's charge seems to go from +2 to +1, then 0, then −2, then −3, then −4. (+2/+1) lies 3.06 eV above the valence-band top and 3.31 eV below the conduction-band bottom. (+1/0) lies 4.09 eV above the valence-band top and 2.27 eV below the conduction-band bottom. (0/−2) lies 5.56 eV above the valence-band top and 0.80 eV below the conduction-band bottom. It takes more than one electron at once, but there the charge −1 lies 0.02 eV higher, so near that a negative U isn't shown. (−2/−3) isn't settled, and came out 5.83 eV above the valence-band top and 0.53 eV below the conduction-band bottom. (−3/−4) isn't settled, and came out 6.01 eV above the valence-band top and 0.35 eV below the conduction-band bottom.", "Counting from the valence-band top, the study from r²SCAN's energies, in the same gap, has (+2/+1) at 3.08 eV; (+1/0) at 4.10 eV; (0/−2) at 5.39 eV; (−2/−3) at 5.68 eV; (−3/−4) at 5.87 eV. Not all of that study's levels are settled.", "At a charge of +2, its 2 nearest Lu (at first 2.23 Å away) move about 0.2 Å outwards, and its 2 nearest La (at first 2.37 to 2.53 Å away) move about 0.15 Å outwards. At a charge of +1, with one unpaired electron and 69% of the atoms' spin on two La and two Lu, its 2 nearest Lu (at first 2.23 Å away) move about 0.1 Å outwards, and its 2 nearest La (at first 2.37 to 2.53 Å away) move about 0.1 Å outwards. At a charge of 0, its 2 nearest Lu (at first 2.23 Å away) move by under 0.05 Å on average, and its 2 nearest La (at first 2.37 to 2.53 Å away) move about 0.1 Å outwards. At a charge of −2, with two unpaired electrons and 83% of the atoms' spin on four La and two Lu, its 2 nearest Lu (at first 2.23 Å away) move about 0.2 Å inwards, and its 2 nearest La (at first 2.37 to 2.53 Å away) move about 0.05 Å outwards. At a charge of −3, with one unpaired electron and 77% of the atoms' spin on two La and two Lu, its 2 nearest Lu (at first 2.23 Å away) move about 0.3 Å inwards, and its 2 nearest La (at first 2.37 to 2.53 Å away) move about 0.05 Å outwards.", "Much of the conduction-band bottom lies on La, whose 4f levels r²SCAN misplaces, so the defect's levels are less sure than usual. At a charge of −3 or −4 the defect has more electrons than its kind usually holds. The extra electrons may be trapped on the host's atoms beside it, and no run shows whether they would be lower if trapped far away.", "HSE06 often makes so wide a gap too narrow, by a few tenths of an eV or, in the widest, by over 2 eV, so levels may lie further from one edge or both than is given, and one just inside the true gap may be missed."]}, "run_times": {"this_property": ["Our DFT code, r²SCAN single point (20 atoms, 36 k-points): 9 s on 4 vCPUs (Intel Xeon 6975P-C).", "Our DFT code, HSE06 single point with band energies (20 atoms, 24 k-points, bands at 1 k-point): 79 s on 16 vCPUs (AMD EPYC).", "Our DFT code, r²SCAN single point with band energies (20 atoms, 64 k-points, bands at 4 k-points): 56 s on 4 vCPUs (Intel Xeon).", "Our DFT code, r²SCAN DFPT Γ-point phonons, permittivity and Born charges with their ground state (20 atoms, 36 k-points, further k-points of its own for the field's response): 2.8 min on 4 vCPUs (Intel Xeon 6975P-C).", "pydefect, finite-size charge corrections, 28 runs: 1 to 4 s each on 4 vCPUs, summing to 63 s.", "Its runs, timed or not, include those on the perfect crystal, and the semilocal search for the defect's structures."]}}